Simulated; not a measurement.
{"formula": "Ni4Sn3Sb", "space_group": "Pmm2", "property": "relaxed structure and formation energy", "method": {"name": "r²SCAN", "program": "dft", "known_error": "On alloys and other crystals with few anions or none in our tests, it missed measured formation enthalpies by 0.05 eV per atom and volumes by 1.5% on average. Its competing phases and elements may have used any of our builds. Put on one zero, their energies agreed within 0.13 meV per atom in nine of ten, but about one magnetic run in fifty ended in another state."}, "notes": ["A learned potential took the relaxation's first steps, and DFT finished it. No distortion of lower symmetry was looked for, except any that an order of spins or orbitals brings, so the crystal may be unstable against one.", "The values with spin–orbit coupling rest on a further run, with no atom moved. All the others leave it out.", "The hull is built from a list of measured and predicted phases of these elements, in the same method. Most of those were relaxed by a learned potential and then loosely by DFT, which in a few left the potential's cell as it was.", "In our tests the cohesive energies of 22 transition metals missed by 0.4 eV per atom on average, and a compound carries its elements' errors in proportion.", "The states at the Fermi level are averaged over about 0.1 eV.", "A label such as Ni1 counts that element's sites, in the structure's order.", "The formation energy is relative to ferromagnetic fcc Ni, grey Sn and rhombohedral Sb.", "Our list of phases has no other structure of this formula, so none was compared.", "r²SCAN puts grey tin, the reference for Sn, about 0.1 eV per atom too far below white tin, the metal (against the real difference in Mehl et al., arXiv:2010.07168). So a metal's formation energy can be about 0.1 eV too high for each Sn atom, as our fit to measured intermetallics also finds, with a wide scatter. That changes its energy above the hull only where elemental Sn is a competing phase."], "values": {"formation_energy_eV_per_atom": -0.236, "energy_above_hull_meV_per_atom": 0, "cohesive_energy_eV_per_atom": 4.1, "band_gap_eV": 0.0, "states_at_fermi_level_per_eV_per_atom": 0.45, "unenhanced_sommerfeld_coefficient_mJ_per_K2_per_mol_of_atoms": 1.07, "density_g_per_cm3": 8.71, "volume_Å3_per_atom": 16.98, "magnetic_order": "none", "formation_energy_with_spin_orbit_eV_per_atom": -0.232, "band_gap_with_spin_orbit_eV": 0.0, "states_at_fermi_level_with_spin_orbit_per_eV_per_atom": 0.45, "dimensions_of_bonding": 3, "is_polar": true, "nearest_neighbours_Å": {"Ni–Ni": 2.5, "Ni–Sb": 2.58, "Ni–Sn": 2.59}, "neighbours": {"Ni1": "2 Ni at 2.52 and 2.53 Å, 2 Sb at 2.59 Å and 4 Sn (1 at 2.60, 1 at 2.61 and 2 at 2.62 Å)", "Ni2": "2 Ni at 2.50 and 2.55 Å, 1 Sb at 2.58 Å and 5 Sn (2 at 2.59 and 3 at 2.61 Å)", "Sn1": "6 Ni (4 at 2.59 and 2 at 2.60 Å)", "Sn2": "6 Ni at 2.61 Å", "Sn3": "6 Ni (2 at 2.61 and 4 at 2.62 Å)", "Sb": "6 Ni (2 at 2.58 and 4 at 2.59 Å)"}, "shortest_distances_of_other_pairs_Å": {"Sn–Sn": 3.39, "Sn–Sb": 3.41, "Sb–Sb": 3.95}, "lowest_mixture_of_other_formulas": [{"formula": "Ni3Sn2Sb", "space_group": "Cmcm", "share_of_atoms": 0.75, "formation_energy_eV_per_atom": -0.244, "structure_is_by_analogy": true}, {"formula": "NiSn", "space_group": "P6_3/mmc", "share_of_atoms": 0.25, "formation_energy_eV_per_atom": -0.21}], "energy_above_that_mixture_meV_per_atom": 0}, "structure": {"cell": {"a": 3.946, "b": 5.046, "c": 6.824}, "sites": [["Ni", "2g", 0, 0.2505, 0], ["Ni", "2h", 0.5, 0.2524, 0.4935], ["Sn", "1a", 0, 0, 0.3336], ["Sn", "1b", 0, 0.5, 0.6644], ["Sn", "1c", 0.5, 0, 0.8271], ["Sb", "1d", 0.5, 0.5, 0.1623]], "relaxed_in": "r²SCAN", "before_relaxation": {"source": "a guess, made by putting other elements into another crystal's structure, and relaxing or resizing it with learned potentials", "space_group": "Pmm2", "cell": {"a": 3.968, "b": 5.022, "c": 6.817}, "sites": [["Ni", "2g", 0, 0.2509, 0], ["Ni", "2h", 0.5, 0.2523, 0.492], ["Sn", "1a", 0, 0, 0.3334], ["Sn", "1b", 0, 0.5, 0.6631], ["Sn", "1c", 0.5, 0, 0.827], ["Sb", "1d", 0.5, 0.5, 0.1604]]}}, "notes_on_the_results": {"notes": ["The relaxed crystal is itself among the listed phases, one built by analogy with a form of Rh₄Sn₃Sb.", "No lower state came from starting with parallel spins."]}, "run_times": {"relaxation_and_ground_state": ["The learned potential PET-OMat, first guess at the structure, which DFT may not use (8 atoms): 9 s on 4 vCPUs (Intel Xeon).", "r²SCAN single point, 5 runs (8 atoms): from 12 s (72 k-points, spin-polarised) to 32 s (630 k-points) on 4 vCPUs (AMD EPYC), summing to 1.7 min.", "r²SCAN relaxation, 2 runs (8 atoms): 12 s (280 k-points, 6 steps) and 16 s (630 k-points, 4 steps) on 16 vCPUs (AMD EPYC).", "r²SCAN single point with band energies (8 atoms, 300 k-points, bands at 290 k-points): 26 s on 16 vCPUs (AMD EPYC).", "r²SCAN single point with density of states (8 atoms, 180 k-points, 1,440-point k-mesh for the density of states): 21 s on 16 vCPUs (Intel Xeon).", "r²SCAN+SOC single point with density of states (8 atoms, 180 k-points, 1,440-point k-mesh for the density of states): 73 s on 16 vCPUs (Intel Xeon).", "Together these used 47 vCPU-minutes."]}}